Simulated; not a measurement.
{"formula": "Ni3CuC", "space_group": "Pm-3m", "property": "plasma frequency and Fermi velocity", "method": {"name": "r²SCAN", "program": "The DFT code and BoltzTraP2 26.3.1", "known_error": "In our tests on 28 metals, its plasma frequencies missed the measured ones by 13% in the median and were mostly too high, most of all in the magnets Fe and FeSn, at 1.7 and 2.6 times the measured."}, "notes": ["BoltzTraP2 interpolated the bands from 385 irreducible k-points. The sums over the Fermi surface are at 300 K, without spin–orbit coupling. The plasma frequency is Drude's, unscreened. All electrons are taken to have one mean free path λ, which isn't calculated. Correlations that make electrons heavier are left out.", "These are the figures of the magnetic order that is given, and can change much with that order."], "caution": "The crystal's structure or ground state is in some doubt; see the notes after the results.", "values": {"plasma_frequency_eV": 3.46, "rms_fermi_velocity_1e5_m_per_s": 2.96, "resistivity_times_mean_free_path_1e-16_ohm_m2": 13.3, "spin_polarisation_of_current_percent": 33}, "structure": {"cell": {"a": 3.71}, "sites": [["Ni", "3c", 0, 0.5, 0.5], ["Cu", "1a", 0, 0, 0], ["C", "1b", 0.5, 0.5, 0.5]], "relaxed_in": "r²SCAN", "starting_structure": "a calculated one from the Alexandria database"}, "ground_state": {"method": "r²SCAN", "program": "dft", "energy_above_hull_meV_per_atom": 120, "magnetic_order": "ferromagnetic"}, "notes_on_the_results": {"notes": ["The mean plasma frequency is 2.82 eV for the majority spin and 2.00 eV for the minority spin, which add in squares. In these sums the two spins have 0.41 and 0.13 states per eV and atom, with root-mean-square velocities of 2.77 and 3.50 × 10⁵ m/s. With one relaxation time, the current's spin polarisation is 33%, in favour of the majority spin.", "The remaining notes are on the crystal's structure and ground state.", "DFT often gives a metal weak moments that the real one lacks, so this one's may not be real."]}, "run_times": {"this_property": ["r²SCAN single point with band energies, 4 runs (5 atoms, 13×13×13 k-mesh, spin-polarised): from 7 s (bands at 70 k-points) to 32 s (bands at 320 k-points) on 4 vCPUs, summing to 76 s.", "r²SCAN single point with band energies (5 atoms, 13×13×13 k-mesh, bands at 385 k-points, spin-polarised): 7 s on 16 vCPUs (AMD EPYC).", "BoltzTraP2, band interpolation and Boltzmann transport, 3 runs (5 atoms, 10 bands): from 6 s (146 irreducible k-points) to 7 s (385 irreducible k-points) on 4 vCPUs (Intel Xeon), summing to 20 s.", "Together these used 8.3 vCPU-minutes."]}}